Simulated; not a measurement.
{"formula": "CeO", "space_group": "Fm-3m", "property": "a calculation that gave no result", "of": {"calculation": "magnetocrystalline anisotropy", "settings": {"functional": "r2SCAN", "self-consistent": false}}, "method": {"name": "magnetocrystalline anisotropy, for the crystal as relaxed in r²SCAN+U (U = 1 eV on Ce)", "program": "dft"}, "notes": ["The remaining notes are on the crystal's structure and ground state.", "r²SCAN+U can choose the wrong magnetic order, or give one to a crystal that really has none."], "caution": "The crystal's structure or ground state is in some doubt; see the notes after the results.", "structure": {"cell": {"a": 5.064}, "sites": [["Ce", "4a", 0, 0, 0], ["O", "4b", 0.5, 0.5, 0.5]], "relaxed_in": "r²SCAN+U (U = 1 eV on Ce)", "starting_structure": "a calculated one from the Materials Project"}, "ground_state": {"method": "r²SCAN+U", "program": "dft", "energy_above_hull_meV_per_atom": 0, "magnetic_order": "antiferromagnetic"}, "notes_on_the_results": {"notes": ["The anisotropy is not settled, since the spins' response to spin–orbit coupling could not be solved.", "The remaining notes are on the crystal's structure and ground state.", "The lowest calculated mixture of competing phases rests on the fitted energy of Ce, with which that metal's compounds are usually off by 0.1 eV for each of its atoms, and seldom by over 0.3. Alloys and other metal-rich compounds of Ce are left out in r²SCAN+U, and one of them might lower the mixture.", "The crystal comes out as a metal with its U, which suits insulators: a U favours moments, and an order of charges or orbitals that would open a gap can be missed."]}, "run_times": {"this_calculation": ["r²SCAN single point with force-theorem magnetic anisotropy, stopped by an error (8 atoms, 432 k-points, spin-polarised): 20 s on 16 vCPUs (AMD EPYC)."]}}